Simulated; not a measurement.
{"formula": "Rb7DyFe6O2(PO4)8", "space_group": "P-1", "property": "magnetic ground state among collinear orders", "method": {"name": "r²SCAN+U (U = 2.5 eV on Fe)", "program": "our DFT code", "known_error": "On oxides and halides with a U in our tests, it told rightly whether a magnet has a net moment or is an antiferromagnet in 158 of 184, missed measured ordered moments by 0.3 μB on average, and gave an order to 10 of 11 that really have none. Its competing phases and elements may have used any of our builds. Put on one zero, their energies agreed within 0.13 meV per atom in nine of ten, but about one magnetic run in fifty ended in another state."}, "notes": ["The moments are spins alone, and a site's is that within a sphere whose radius is about 0.4 of its atom's shortest bond.", "A label such as Fe1 counts that element's sites, in the structure's order.", "Dy is calculated as trivalent, with its 4f electrons held in the core, so their moment and levels are left out. Its PAW file is pslibrary's, regenerated with an added f projector that was set by agreement with VASP.", "In our tests on oxides, the gap in r²SCAN with a U missed measured ones by 0.5 eV on average, and was about as often too wide as too narrow."], "caution": "Some of these results are doubtful; see the notes after them.", "values": {"magnetic_order_without_4f_moments": "ferrimagnetic", "kind_of_order_is_decided_in_this_method": false, "net_moment_without_4f_moments_μB_per_formula_unit": 10.0, "magnetisation_without_4f_moments_T": 0.14, "site_moments_without_4f_moments_μB": {"Fe1": -3.87, "Fe2": 3.99, "Fe3": 3.92, "O2": 0.07, "O3": 0.07, "O4": -0.08, "O7": -0.04, "O8": 0.07, "O9": 0.1, "O10": -0.09, "O11": 0.05, "O12": 0.09, "O13": 0.09, "O14": 0.07, "O15": 0.08, "O16": 0.08, "O17": -0.08}, "list_of_orders": [{"order": "spins opposed in none of the Fe2–Fe2 pairs at 2.90 Å, all of the Fe1–Fe2 pairs at 3.50 Å, none of the Fe1–Fe3 pairs at 4.43 Å and all of the Fe2–Fe3 pairs at 5.73 Å", "energy_meV_per_magnetic_atom": -62}, {"order": "spins opposed in none of the Fe2–Fe2 pairs at 2.90 Å, all of the Fe1–Fe2 pairs at 3.50 Å, none of the Fe1–Fe3 pairs at 4.43 Å and none of the Fe2–Fe3 pairs at 5.73 Å", "energy_meV_per_magnetic_atom": -62}, {"order": "spins opposed in none of the Fe2–Fe2 pairs at 2.90 Å, all of the Fe1–Fe2 pairs at 3.50 Å and all of the Fe1–Fe3 pairs at 4.43 Å", "energy_meV_per_magnetic_atom": -62}, {"order": "the ground state's order (spins opposed in none of the Fe2–Fe2 pairs at 2.90 Å, all of the Fe1–Fe2 pairs at 3.50 Å and all of the Fe1–Fe3 pairs at 4.43 Å)", "energy_meV_per_magnetic_atom": -62}, {"order": "spins opposed in all of the Fe2–Fe2 pairs at 2.90 Å, none of the Fe1–Fe2 pairs at 3.50 Å and all of the Fe1–Fe3 pairs at 4.43 Å", "energy_meV_per_magnetic_atom": -36}, {"order": "parallel spins", "energy_meV_per_magnetic_atom": 0}]}, "structure": {"cell": {"a": 9.269, "b": 9.917, "c": 10.02, "alpha": 91.77, "beta": 94.52, "gamma": 115.92}, "sites": [["Rb", "1a", 0, 0, 0], ["Rb", "2i", 0.1288, 0.9765, 0.3771], ["Rb", "2i", 0.1817, 0.44, 0.9041], ["Rb", "2i", 0.4234, 0.7894, 0.6566], ["Dy", "1g", 0, 0.5, 0.5], ["Fe", "2i", 0.3368, 0.0939, 0.7522], ["Fe", "2i", 0.344, 0.8923, 0.031], ["Fe", "2i", 0.3439, 0.4218, 0.278], ["P", "2i", 0.0595, 0.758, 0.7739], ["P", "2i", 0.2896, 0.3357, 0.5743], ["P", "2i", 0.3001, 0.7286, 0.3033], ["P", "2i", 0.4065, 0.2291, 0.0376], ["O", "2i", 0.0772, 0.6261, 0.706], ["O", "2i", 0.1154, 0.2638, 0.233], ["O", "2i", 0.1253, 0.7836, 0.9237], ["O", "2i", 0.1542, 0.9016, 0.699], ["O", "2i", 0.1612, 0.3931, 0.5521], ["O", "2i", 0.2005, 0.7032, 0.423], ["O", "2i", 0.2143, 0.1766, 0.6256], ["O", "2i", 0.2369, 0.8006, 0.1947], ["O", "2i", 0.2849, 0.578, 0.243], ["O", "2i", 0.313, 0.2138, 0.8978], ["O", "2i", 0.3193, 0.0829, 0.1078], ["O", "2i", 0.3536, 0.321, 0.4385], ["O", "2i", 0.3999, 0.3618, 0.1151], ["O", "2i", 0.415, 0.7329, 0.97], ["O", "2i", 0.4243, 0.4434, 0.6773], ["O", "2i", 0.4337, 0.0082, 0.8759], ["O", "2i", 0.4789, 0.8344, 0.3547]], "relaxed_in": "r²SCAN+U (U = 2.5 eV on Fe)", "starting_structure": "a calculated one from the Materials Project"}, "ground_state": {"method": "r²SCAN+U", "program": "our DFT code", "energy_above_hull_meV_per_atom": 0}, "notes_on_the_results": {"notes": ["By their coarse meshes of k-points, the list's energies can be several meV off.", "The magnetic order is undecided, since the lowest states are too close to rank with confidence. One of them has opposed spins and no net moment, and the values are for another. Spins are parallel out to 2.88 Å, and opposed in all of the Fe1–Fe2 pairs at 3.48 Å and in all at 3.50 Å.", "No state is clearly lower than this one, of those found from 45 collinear starts. The list's distances and energies, per Fe, are from rougher runs with fewer k-points, on the structure relaxed from parallel spins. With the two compared states relaxed and with the full k-points, this state lies 65 meV per Fe below parallel spins. The list leaves out further states, from −62 up."]}}